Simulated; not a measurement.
{"formula": "Ta4GaP", "space_group": "P4/mcc", "property": "Bader charges", "method": {"name": "r²SCAN, with Bader's analysis of the density", "program": "our DFT code", "known_error": "In our tests on over 100 crystals, our DFT code's and VASP's mean charges of an element differed by 0.01 e in the median, and by about 0.3 e at most, in perchlorates, where our DFT code's match a calculation with all the electrons."}, "notes": ["A Bader charge is not an oxidation state: in a salt it's usually smaller, and in an alloy it also counts how the atoms share the space.", "Our own script averages the atoms' charges, and gives any maximum of the density on a bond between two like atoms of a non-metal or metalloid to those atoms.", "Electrons between the atoms, as in an electride, count as an atom's unless the density has a maximum there.", "The values leave out spin–orbit coupling."], "values": {"mean_charges_e": {"Ta": 0.68, "Ga": -1.09, "P": -1.64}, "mean_basin_volumes_Å3": {"Ta": 16.2, "Ga": 16.3, "P": 15.6}}, "structure": {"cell": {"a": 6.138, "c": 5.121}, "sites": [["Ta", "8m", 0.1732, 0.3487, 0], ["Ga", "2a", 0, 0, 0.25], ["P", "2c", 0.5, 0.5, 0.25]], "relaxed_in": "r²SCAN", "starting_structure": "a calculated one from the Alexandria database"}, "ground_state": {"method": "r²SCAN", "program": "our DFT code", "energy_above_hull_meV_per_atom": 50, "magnetic_order": "none"}, "notes_on_the_results": {"notes": ["The remaining notes are on the crystal's structure and ground state.", "Spin–orbit coupling takes the ground state's density of states at the Fermi level from 0.48 to 0.37 per eV per atom."]}, "run_times": {"this_property": ["Our DFT code, r²SCAN single point with Bader charges (12 atoms, 448 k-points): 63 s on 4 vCPUs (AMD EPYC)."]}}